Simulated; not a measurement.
{"formula": "YBiHgO4", "space_group": "C2/m", "property": "relaxed structure and formation energy", "method": {"name": "r²SCAN", "program": "dft", "known_error": "On oxides and halides in our tests, it missed measured formation enthalpies by 0.07 eV per atom and volumes by 1% on average. Its competing phases and elements may have used any of our builds. Put on one zero, their energies agreed within 0.13 meV per atom in nine of ten, but about one magnetic run in fifty ended in another state."}, "notes": ["A learned potential took the relaxation's first steps, and DFT finished it. No distortion of lower symmetry was looked for, except any that an order of spins or orbitals brings, so the crystal may be unstable against one.", "The values with spin–orbit coupling rest on a further run, with no atom moved. All the others leave it out. In our tests on four compounds of Pb, formation energies lay 0.12 eV per atom below measured enthalpies on average without the coupling, and 0.03 below with it.", "The hull is built from a list of measured and predicted phases of these elements, in the same method. Most of those were relaxed by a learned potential and then loosely by DFT, which in a few left the potential's cell as it was.", "In our tests the cohesive energies of 22 transition metals missed by 0.4 eV per atom on average, and a compound carries its elements' errors in proportion.", "Without spin–orbit coupling, which lowers free atoms of Tl, Pb, Bi and Po, the cohesive energy is too high.", "A label such as O1 counts that element's sites, in the structure's order.", "Our list of phases has no other structure of this formula, so none was compared.", "With spin–orbit coupling a gap in r²SCAN is usually too narrow, so it needn't be nearer the real one than the gap without."], "values": {"formation_energy_eV_per_atom": -1.935, "energy_above_hull_meV_per_atom": 39, "cohesive_energy_eV_per_atom": 4.54, "band_gap_eV": 2.32, "gap_is_direct": false, "least_direct_gap_eV": 2.4, "density_g_per_cm3": 8.48, "volume_Å3_per_atom": 15.74, "magnetic_order": "none", "formation_energy_with_spin_orbit_eV_per_atom": -1.869, "band_gap_with_spin_orbit_eV": 2.18, "least_direct_gap_with_spin_orbit_eV": 2.32, "dimensions_of_bonding": 3, "is_polar": false, "nearest_neighbours_Å": {"Hg–O": 1.98, "Bi–O": 2.27, "Y–O": 2.29}, "neighbours": {"Y": "7 O at 2.29 to 2.42 Å", "Bi": "7 O (4 at 2.27 to 2.36 and 3 at 2.66 to 2.79 Å)", "Hg": "2 O at 1.98 and 2.00 Å (177° apart) [2 more O at 2.92 Å]", "O1": "2 Bi at 2.28 Å and 2 Y at 2.29 and 2.38 Å", "O2": "3 Y (2 at 2.30 and 1 at 2.35 Å) and 1 Bi at 2.79 Å", "O3": "1 Hg at 1.98 Å and 3 Bi (1 at 2.36 and 2 at 2.66 Å)", "O4": "1 Hg at 2.00 Å, 1 Bi at 2.27 Å and 2 Y at 2.42 Å"}, "shortest_distances_of_other_pairs_Å": {"Hg–Hg": 3.07, "Bi–Hg": 3.53, "Y–Y": 3.56, "Y–Hg": 3.58, "Bi–Bi": 3.69, "Y–Bi": 3.76}, "lowest_mixture_of_other_formulas": [{"formula": "Y3Bi5O12", "space_group": "I-43m", "share_of_atoms": 0.571, "formation_energy_eV_per_atom": -2.28, "structure_is_by_analogy": true}, {"formula": "HgO", "space_group": "Pnma", "share_of_atoms": 0.229, "formation_energy_eV_per_atom": -0.403, "structure_is_from": "the Materials Project"}, {"formula": "Y2HgO4", "space_group": "C2/m", "share_of_atoms": 0.2, "formation_energy_eV_per_atom": -2.896, "structure_is_from": "the Materials Project"}], "energy_above_that_mixture_meV_per_atom": 39}, "structure": {"cell": {"a": 13.516, "b": 3.686, "c": 10.448, "beta": 122.12}, "sites": [["Y", "4i", 0.1258, 0, 0.467], ["Bi", "4i", 0.345, 0, 0.2004], ["Hg", "4i", 0.3919, 0, 0.8384], ["O", "4i", 0.0808, 0, 0.6498], ["O", "4i", 0.2667, 0, 0.3999], ["O", "4i", 0.3166, 0, 0.9575], ["O", "4i", 0.4603, 0, 0.7092]], "relaxed_in": "r²SCAN", "before_relaxation": {"source": "a calculated one, made by putting other elements into a structure from the Materials Project or the Crystallography Open Database and relaxing it with the learned potential PET-OMat", "space_group": "C2/m", "cell": {"a": 13.669, "b": 3.708, "c": 10.542, "beta": 121.62}, "sites": [["Y", "4i", 0.1259, 0, 0.4676], ["Bi", "4i", 0.345, 0, 0.202], ["Hg", "4i", 0.391, 0, 0.8382], ["O", "4i", 0.0791, 0, 0.647], ["O", "4i", 0.2686, 0, 0.4014], ["O", "4i", 0.3107, 0, 0.9528], ["O", "4i", 0.4594, 0, 0.7081]]}}, "notes_on_the_results": {"notes": ["Through its 7 O, Y shares edges with 5 Y and 4 Bi, and a corner with 1 Bi. Through its 7 O, Bi shares edges with 4 Y and 4 Bi, and a corner with 1 Y. That count leaves out Hg.", "The formation energy is relative to hcp Y (ferromagnetic in r²SCAN, unlike the real metal; the moments lower that metal by about 40 meV per Y atom), rhombohedral Bi, solid Hg and O₂ molecules.", "No moments survive from a start with parallel spins.", "The band gap is indirect, from a point near k = (0, 0.21, 0) to a point near k = (0.52, 0, −0.68). The least direct gap lies at a point near k = (0, 0.24, 0). Here k is in the reciprocal axes of the conventional cell.", "Without spin–orbit coupling, a wide gap in r²SCAN of an oxide of Bi is typically within about 10% of the measured edge of absorption."]}, "run_times": {"relaxation_and_ground_state": ["The learned potential PET-MAD, first guess at the structure, which DFT may not use (14 atoms): 12 s on 4 vCPUs (AMD EPYC).", "r²SCAN single point, 3 runs (14 atoms): from 9 s (36 k-points) to 26 s (180 k-points) on 4 vCPUs (Intel Xeon), summing to 56 s.", "r²SCAN relaxation (14 atoms, 48 k-points, 6 steps): 28 s on 16 vCPUs (Intel Xeon).", "r²SCAN single point with band energies (14 atoms, 48 k-points, bands at 91 k-points): 10 s on 16 vCPUs (AMD EPYC).", "r²SCAN single point with band energies, 2 runs (14 atoms, 48 k-points): 18 s (bands at 41 k-points) and 22 s (bands at 33 k-points) on 4 vCPUs (Intel Xeon).", "r²SCAN+SOC single point with band energies, 2 runs (14 atoms, 36 k-points): 18 s (bands at 13 k-points) and 24 s (with a search for the band edges over many further k-points) on 16 vCPUs (Intel Xeon).", "Together these used 29 vCPU-minutes."]}}